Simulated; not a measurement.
{"material": "amorphous SiO₂/largely crystalline HfO₂ with an oxide layer of 75% B and 25% Ba", "family": "dipole layers between amorphous silica and largely crystalline hafnia", "design": {"dopant": "B", "codopant": "Ba", "share": 25}, "added_cations_1e14_per_cm2": {"B": 5.44, "Ba": 1.81}, "method": "Learned potentials made this structure. NEP89 quenched the two films, and PET-MAD relaxed them, and then, with every mass set to 25 u, melted the middle of the stack at 5000 K, held it at 3200 K for 4.5 ps, cooled it to 1400 K in 9 ps and then to 100 K, and relaxed it. r²SCAN at 500 eV (PAW, Γ point, dipole correction) then relaxed it for up to 12 steps, towards 0.12 eV/Å. Atoms tagged 0 stayed where the potentials put them, and those tagged 2 moved as one body. The undoped stacks' and crystalline oxides' values were calculated beforehand in the DFT code, with the same PAW files. A threshold shift is the vacuum step of a blank, which is the same stack with a layer of HfO₂, less this stack's.", "check_against_measurements": "This method missed its check: for six elements, differences between mean shifts were 0.32 V off, where 0.25 was allowed and predicting no change gives 0.44. That supports a large change's direction, and not its size. The other quantities are unchecked. No measured shift was compared for B. No measured shift was compared for Ba.", "limits": "There is no silicon channel, gate metal or fixed charge, and the layer was put at the interface by hand. The potentials have no explicit long-range electrostatics. PET-MAD's energies favour large dipoles more than r²SCAN's do, so it probably exaggerates differences between layers. The slab's free faces can set its gap. The melt's height is fixed by an assumed volume for each oxide, which the added thickness mostly repeats.", "note": "This is one small glass. Its step scatters from glass to glass by 0.6 to 1.2 V, depending on the layer, so only the mean of many is a prediction. A state's shares are as the DFT code divides it among the atoms, and another division would give other shares.", "zero_of_the_shifts": "The blank only adds HfO₂ to HfO₂, which should shift nothing, yet its vacuum step lies 0.26 ± 0.05 V from that of the stack with no layer, for an unknown cause. So the zero of these shifts is unsure by about that much, and those from the blank were mostly more negative than the measured ones.", "threshold_shift_of_all_cells_V": {"mean": -0.662, "standard_error": 0.083, "cells": 128, "mean_from_the_stack_with_no_layer": -0.397}, "r2SCAN": {"vacuum_step_hafnia_less_silica_eV": -0.027, "slab_gap_eV": 3.954, "highest_filled_state_shares": {"O": 0.94, "Si": 0.0, "Hf": 0.05, "B": 0.0, "Ba": 0.0}, "lowest_empty_state_shares": {"O": 0.59, "Si": 0.13, "Hf": 0.22, "B": 0.02, "Ba": 0.03}, "threshold_shift_V": -1.828, "largest_force_left_eV_per_angstrom": 0.205, "dopants": {"B": {"effective_coordination_number": 2.97, "oxygen_bond_angstrom": 1.382, "share_of_its_oxygens_on_Si": 0.35, "share_of_its_oxygens_on_Hf": 0.59}, "Ba": {"effective_coordination_number": 5.64, "oxygen_bond_angstrom": 2.792, "share_of_its_oxygens_on_Si": 0.58, "share_of_its_oxygens_on_Hf": 0.58}}, "Si_O_Si_bridges": 43, "oxygens_on_one_Si": 10, "O_O_bonds": 0}, "structure_from_the_learned_potentials": {"cell_angstrom": [10.5, 10.5, 29.0], "elements": "O O O O O O O O O O Si O O Si O Si O Si Si Si O O Si O Si Si O O O O O O O O O Si Si Si Si O O O O Si Si Si Si O O O O O O Si O Si Si Si O Si Si O O O Si O O O O O O O Hf O O Hf O O O Hf Hf O Hf O Hf Hf Hf Hf O Hf O O Hf O O O Hf Hf Hf O O O O O O O O O O O O Hf Hf O Hf Hf O O O Hf O O Hf O O O O O Hf O O O O O O Hf O O Hf O O O O Hf O B O O O O B O Ba Ba O B O B B O O O B", "tags": "0000001010011001100101110011100000010111111100110101001010111010101111111112112222111122112121221122222111122212112212111111212121221221221122221111111111111111111", "positions_angstrom": [[5.554, 1.892, 6.287], [6.562, 4.452, 5.779], [10.26, 9.547, 7.724], [0.335, 1.472, 8.843], [4.855, 10.169, 7.651], [3.696, 0.195, 5.311], [10.229, 3.998, 12.412], [0.95, 10.071, 5.397], [1.198, 8.418, 12.395], [6.982, 8.707, 7.752], [5.445, 3.518, 6.581], [3.076, 7.177, 13.55], [4.57, 0.538, 11.305], [2.313, 3.588, 6.215], [0.058, 5.784, 7.99], [3.48, 7.188, 9.653], [2.466, 4.534, 12.825], [0.138, 5.9, 6.375], [1.889, 1.726, 8.447], [4.194, 7.73, 12.514], [4.656, 7.613, 8.556], [1.954, 7.173, 9.149], [1.491, 7.476, 13.654], [6.576, 5.451, 10.361], [2.177, 0.62, 5.771], [10.296, 10.442, 9.053], [7.701, 4.146, 13.436], [1.837, 0.364, 11.969], [8.988, 1.877, 12.92], [8.821, 9.131, 5.694], [3.919, 3.954, 6.123], [5.776, 3.847, 8.171], [0.394, 7.495, 6.026], [2.238, 0.575, 7.379], [6.264, 9.827, 5.511], [6.09, 0.308, 10.817], [7.304, 8.705, 6.139], [3.11, 1.212, 11.392], [0.534, 6.317, 9.486], [0.153, 8.807, 17.141], [8.721, 0.741, 9.422], [3.955, 5.696, 10.106], [9.8, 6.986, 10.228], [3.826, 3.654, 13.037], [7.601, 5.665, 6.221], [6.919, 4.729, 8.975], [8.463, 0.376, 12.941], [4.903, 8.977, 13.241], [7.612, 5.646, 7.843], [3.618, 8.091, 11.032], [9.173, 5.46, 5.774], [9.718, 9.958, 12.488], [2.057, 3.175, 7.762], [10.387, 9.056, 6.182], [0.431, 9.597, 10.215], [5.102, 0.3, 6.167], [5.135, 5.374, 11.143], [5.566, 8.991, 8.517], [1.136, 5.234, 10.628], [0.676, 9.778, 11.79], [9.13, 3.396, 13.467], [7.103, 7.134, 5.684], [4.884, 3.964, 11.82], [1.957, 2.213, 5.348], [1.026, 4.944, 12.215], [1.336, 4.87, 5.865], [5.998, 9.398, 10.013], [5.312, 6.552, 12.262], [3.263, 2.184, 12.689], [0.579, 6.185, 13.238], [2.739, 1.689, 9.869], [7.16, 0.066, 12.027], [6.952, 8.71, 19.24], [6.522, 6.774, 18.036], [8.582, 1.999, 20.117], [1.311, 7.246, 22.157], [5.014, 7.074, 20.077], [1.617, 4.564, 19.544], [8.311, 5.88, 23.633], [10.062, 4.581, 23.262], [4.814, 1.996, 22.16], [4.814, 5.877, 23.629], [10.164, 5.112, 19.567], [8.044, 4.471, 19.539], [10.098, 0.802, 19.568], [7.451, 7.364, 16.347], [6.56, 9.829, 23.259], [6.564, 4.584, 23.26], [1.3, 5.079, 15.977], [3.007, 10.144, 19.55], [6.56, 8.357, 21.867], [9.886, 6.391, 18.055], [1.31, 1.995, 22.161], [1.297, 1.968, 20.053], [1.31, 8.686, 23.682], [8.309, 0.628, 23.636], [6.529, 3.805, 15.207], [10.178, 8.248, 19.052], [10.059, 9.831, 23.26], [3.062, 3.106, 21.875], [10.062, 3.107, 21.874], [8.308, 8.686, 23.679], [4.815, 3.437, 23.686], [6.56, 1.308, 18.594], [1.038, 6.996, 20.009], [2.813, 1.057, 18.19], [2.632, 3.566, 17.235], [4.808, 0.627, 23.632], [10.062, 8.356, 21.87], [3.061, 8.358, 21.87], [0.967, 9.743, 19.623], [8.311, 7.245, 22.155], [2.954, 2.979, 19.158], [9.489, 7.318, 15.649], [4.81, 7.245, 22.155], [3.062, 4.581, 23.262], [5.244, 10.034, 19.463], [1.312, 5.876, 23.63], [7.564, 9.002, 17.425], [6.249, 5.443, 19.542], [9.837, 3.902, 17.823], [8.028, 10.413, 14.436], [9.841, 5.14, 16.28], [4.436, 4.564, 19.409], [8.312, 3.438, 23.686], [8.278, 7.271, 20.02], [10.059, 5.828, 21.674], [9.527, 1.371, 17.747], [8.312, 1.994, 22.162], [3.096, 8.349, 18.859], [1.311, 3.434, 23.689], [3.054, 0.579, 21.675], [6.634, 3.684, 17.176], [3.061, 5.83, 21.675], [10.057, 0.578, 21.676], [3.057, 6.401, 19.378], [4.811, 8.685, 23.683], [6.558, 0.579, 21.675], [8.012, 2.697, 18.302], [4.623, 1.791, 19.969], [1.308, 0.626, 23.634], [6.563, 5.829, 21.672], [6.564, 3.108, 21.872], [3.06, 9.832, 23.26], [9.724, 3.481, 14.978], [5.641, 9.023, 14.404], [7.989, 3.316, 9.284], [2.916, 5.944, 17.469], [4.644, 3.872, 14.41], [5.74, 10.25, 15.017], [0.072, 8.136, 15.985], [6.257, 7.904, 14.863], [1.06, 1.704, 16.212], [8.421, 6.81, 12.171], [7.806, 5.445, 15.717], [5.549, 0.911, 19.346], [6.84, 1.857, 15.112], [6.859, 0.532, 14.924], [7.868, 1.912, 9.506], [1.091, 8.208, 15.032], [6.581, 1.567, 9.945], [8.784, 9.672, 19.578], [2.314, 4.88, 16.888]]}, "structure_after_r2SCAN": {"cell_angstrom": [10.5, 10.5, 29.0], "elements": "O O O O O O O O O O Si O O Si O Si O Si Si Si O O Si O Si Si O O O O O O O O O Si Si Si Si O O O O Si Si Si Si O O O O O O Si O Si Si Si O Si Si O O O Si O O O O O O O Hf O O Hf O O O Hf Hf O Hf O Hf Hf Hf Hf O Hf O O Hf O O O Hf Hf Hf O O O O O O O O O O O O Hf Hf O Hf Hf O O O Hf O O Hf O O O O O Hf O O O O O O Hf O O Hf O O O O Hf O B O O O O B O Ba Ba O B O B B O O O B", "tags": "0000001010011001100101110011100000010111111100110101001010111010101111111112112222111122112121221122222111122212112212111111212121221221221122221111111111111111111", "positions_angstrom": [[5.554, 1.892, 6.287], [6.562, 4.452, 5.779], [10.26, 9.547, 7.724], [0.335, 1.472, 8.843], [4.855, 10.169, 7.651], [3.696, 0.195, 5.311], [9.819, 4.202, 12.078], [0.95, 10.071, 5.397], [1.224, 8.41, 12.348], [6.982, 8.707, 7.752], [5.445, 3.518, 6.581], [3.013, 7.008, 13.406], [4.574, 0.471, 11.259], [2.313, 3.588, 6.215], [0.058, 5.784, 7.99], [3.436, 7.222, 9.608], [2.118, 4.283, 12.71], [0.138, 5.9, 6.375], [1.889, 1.726, 8.447], [4.112, 7.741, 12.46], [4.656, 7.613, 8.556], [1.917, 7.237, 9.088], [1.442, 7.371, 13.546], [6.52, 5.428, 10.349], [2.177, 0.62, 5.771], [10.296, 10.442, 9.053], [7.304, 3.994, 13.177], [1.839, 0.357, 11.937], [8.777, 1.913, 12.402], [8.821, 9.131, 5.694], [3.919, 3.954, 6.123], [5.776, 3.847, 8.171], [0.394, 7.495, 6.026], [2.238, 0.575, 7.379], [6.264, 9.827, 5.511], [6.107, 0.244, 10.84], [7.304, 8.705, 6.139], [3.132, 1.168, 11.363], [0.504, 6.377, 9.453], [-0.3, 8.76, 16.775], [8.724, 0.732, 9.415], [3.894, 5.731, 10.05], [9.794, 7.057, 10.212], [3.606, 3.659, 12.946], [7.601, 5.665, 6.221], [6.919, 4.729, 8.975], [8.452, 0.41, 12.829], [4.668, 9.035, 13.226], [7.612, 5.646, 7.843], [3.565, 8.134, 10.973], [9.173, 5.46, 5.774], [9.781, 10.027, 12.551], [2.057, 3.175, 7.762], [10.387, 9.056, 6.182], [0.409, 9.594, 10.214], [5.102, 0.3, 6.167], [5.062, 5.41, 11.099], [5.566, 8.991, 8.517], [1.105, 5.231, 10.498], [0.686, 9.768, 11.778], [8.793, 3.392, 13.085], [7.103, 7.134, 5.684], [4.669, 4.035, 11.765], [1.957, 2.213, 5.348], [0.787, 4.913, 12.043], [1.336, 4.87, 5.865], [6.028, 9.366, 9.998], [5.28, 6.614, 12.184], [3.321, 2.108, 12.664], [0.459, 6.171, 13.058], [2.758, 1.668, 9.847], [7.141, -0.16, 12.052], [6.516, 8.512, 18.827], [6.298, 6.73, 17.565], [8.209, 1.828, 19.584], [0.957, 7.054, 21.641], [4.718, 6.91, 19.524], [1.255, 4.414, 18.992], [7.956, 5.689, 23.117], [9.707, 4.389, 22.746], [4.459, 1.805, 21.644], [4.459, 5.686, 23.113], [9.792, 4.977, 19.086], [7.77, 4.308, 19.12], [9.731, 0.623, 19.066], [7.395, 7.425, 16.008], [6.205, 9.638, 22.743], [6.21, 4.393, 22.744], [1.048, 5.002, 15.554], [2.634, 9.98, 19.053], [6.205, 8.166, 21.351], [9.484, 6.307, 17.552], [0.956, 1.804, 21.645], [0.932, 1.797, 19.538], [0.956, 8.494, 23.166], [7.955, 0.436, 23.12], [6.239, 3.895, 15.077], [9.799, 8.096, 18.701], [9.705, 9.64, 22.744], [2.708, 2.915, 21.36], [9.707, 2.916, 21.358], [7.954, 8.495, 23.163], [4.46, 3.246, 23.17], [6.12, 1.295, 18.054], [0.689, 6.807, 19.513], [2.438, 0.867, 17.665], [2.333, 3.393, 16.735], [4.453, 0.436, 23.116], [9.707, 8.165, 21.354], [2.707, 8.167, 21.354], [0.608, 9.579, 19.203], [7.956, 7.054, 21.639], [2.59, 2.828, 18.672], [9.335, 7.265, 15.126], [4.456, 7.054, 21.639], [2.708, 4.389, 22.746], [4.893, 9.913, 18.92], [0.958, 5.685, 23.114], [7.102, 9.036, 17.027], [5.93, 5.21, 18.904], [9.5, 3.778, 17.327], [8.16, 10.778, 14.414], [9.605, 5.038, 15.843], [4.054, 4.402, 18.959], [7.958, 3.246, 23.17], [7.988, 7.096, 19.536], [9.704, 5.637, 21.158], [9.175, 1.237, 17.261], [7.957, 1.803, 21.646], [2.734, 8.185, 18.379], [0.956, 3.243, 23.174], [2.699, 0.388, 21.159], [6.199, 3.971, 17.076], [2.707, 5.638, 21.16], [9.702, 0.387, 21.161], [2.737, 6.233, 18.884], [4.456, 8.494, 23.167], [6.204, 0.388, 21.16], [7.669, 2.549, 17.822], [4.222, 1.622, 19.468], [0.954, 0.435, 23.118], [6.208, 5.638, 21.156], [6.21, 2.916, 21.357], [2.705, 9.641, 22.744], [9.477, 3.403, 14.545], [5.7, 9.223, 14.12], [7.98, 3.306, 9.289], [2.751, 5.763, 16.972], [4.37, 3.974, 14.324], [5.812, 10.473, 14.683], [-0.141, 8.059, 15.65], [6.516, 8.165, 14.374], [0.72, 1.489, 15.763], [8.289, 6.879, 12.166], [7.56, 5.441, 15.318], [5.154, 0.791, 18.807], [6.862, 2.006, 15.399], [6.932, 0.732, 14.915], [7.888, 1.908, 9.553], [1.044, 8.09, 14.927], [6.635, 1.556, 10.078], [8.4, 9.515, 19.139], [2.085, 4.723, 16.418]]}, "run_times": ["melt and quench of 2 cells with the learned potential PET-MAD, 64 runs (163 atoms): 2,264 to 5,945 s each on 4 vCPUs (AMD EPYC, Intel Xeon).", "r²SCAN relaxation, 128 runs (163 atoms): 100 to 1,123 s each on 16 vCPUs (AMD EPYC, Intel Xeon).", "HSE06 single point, 4 runs (163 atoms): 363 to 443 s each on 16 vCPUs (AMD EPYC)."]}